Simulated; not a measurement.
{"formula": "Ba2AuP", "space_group": "R3m", "property": "infrared spectrum", "method": {"name": "r²SCAN+rVV10, from the harmonic vibrations at Γ and the Born charges, with the response to a field in r²SCAN", "program": "dft", "known_error": "In our tests of r²SCAN on 200 measured infrared and Raman lines of 41 crystals, half of the frequencies were within 1.6% and nine in ten within 7%, soft ones worst, but no intensity was compared with a measurement."}, "notes": ["By symmetry, the optical modes are 3A1 + 3E, seen in both Raman and infrared spectra.", "Only a few kinds of bond are examined in naming a mode's motion, so it may also stretch others.", "The lines are at their harmonic, transverse frequencies. Stability away from Γ wasn't calculated. Intensities are areas, averaged over directions and for a mole of the formula as it's written. A relative one has the largest as 100. Brackets give the direction of the field that is absorbed. Only the main shares of the kinetic energy are given.", "The values leave out spin–orbit coupling."], "caution": "The crystal's structure or ground state is in some doubt; see the notes after the results.", "structure": {"cell": {"a": 4.596, "c": 23.549}, "sites": [["Ba", "3a", 0, 0, 0], ["Ba", "3a", 0, 0, 0.1875], ["Au", "3a", 0, 0, 0.4279], ["P", "3a", 0, 0, 0.5932]], "relaxed_in": "r²SCAN+rVV10", "starting_structure": "a calculated one from the Alexandria database"}, "values": {"infrared_active_lines": 6, "strongest_line_cm-1": 184, "its_intensity_km_per_mol": 1014, "total_intensity_km_per_mol": 1548, "highest_polar_longitudinal_frequency_cm-1": 247, "lines": [{"frequency_cm-1": 54, "symmetry": "E (⊥ c)", "relative_intensity": 2, "raman_active": true, "kinetic_energy": "Au 61%, Ba 35%"}, {"frequency_cm-1": 65, "symmetry": "A1 (∥ c)", "relative_intensity": 0, "raman_active": true, "kinetic_energy": "Au 61%, Ba 36%"}, {"frequency_cm-1": 77, "symmetry": "E (⊥ c)", "relative_intensity": 0, "raman_active": true, "kinetic_energy": "Ba 100%"}, {"frequency_cm-1": 122, "symmetry": "A1 (∥ c)", "relative_intensity": 0, "raman_active": true, "kinetic_energy": "Ba 100%"}, {"frequency_cm-1": 184, "symmetry": "E (⊥ c)", "relative_intensity": 100, "raman_active": true, "kinetic_energy": "P 89%", "motion": "stretches Ba–P"}, {"frequency_cm-1": 209, "symmetry": "A1 (∥ c)", "relative_intensity": 50, "raman_active": true, "kinetic_energy": "P 91%", "motion": "stretches Ba–P"}]}, "ground_state": {"method": "r²SCAN+rVV10", "program": "dft", "energy_above_hull_meV_per_atom": 102, "magnetic_order": "none"}, "notes_on_the_results": {"notes": ["The Born charges, as means over directions and each element's atoms, are 2.33 for Ba, −0.95 for Au and −3.71 for P.", "The remaining notes are on the crystal's structure and ground state.", "Another structure of this formula, one built by analogy with a form of Ba₂AuAs, in space group Fm-3m, lies 69 meV per atom below the crystal.", "At its size, the gap in r²SCAN+rVV10 is typically 20 to 40% too narrow, by our tests, and can be under half the real one."]}, "run_times": {"this_property": ["r²SCAN+rVV10 finite-difference Γ-point phonons with their ground state (4 atoms, 196 k-points): 23 s on 16 vCPUs (Intel Xeon).", "r²SCAN DFPT permittivity and Born charges with their ground state (4 atoms, 196 k-points, further k-points of its own for the field's response): 66 s on 4 vCPUs (Intel Xeon).", "Together these used 11 vCPU-minutes."]}}